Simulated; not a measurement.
{"material": "amorphous ZrO₂", "defect": "interstitial Br", "method": "These results are calculated by density functional theory, in the hybrid HSE06 unless a key names another functional. The film is modelled by 6 periodic cells, with no surface, which were chosen from 12 for a low energy and a wide gap. First the learned potential PET-MAD-S 1.6 quenched them from the melt at about 70 K/ps, with springs to keep hot anions from pairing. r²SCAN then aged each by keeping whichever of over 100 local disturbances lowered it, and r²SCAN+rVV10 relaxed it to zero stress. Plain r²SCAN then relaxed its atoms once more. Each site is a random hollow of a cell. The film only relaxes about the defect, and isn't melted or annealed with it, so an impurity that was there during growth may be bonded otherwise. The search can move the defect by a bond or more, and to another place at each charge. Our plane-wave PAW DFT code relaxed each charge at fixed volume and spin, first in r²SCAN (500 eV) from distorted starts and from the neighbouring charges' structures, and then in HSE06 (450 eV) from the best of those, at Γ. Spin–orbit coupling and zero-point motion are left out. Charged cells have Kumagai and Oba's correction, and vertical levels that of Gake et al., both in our own code, with the film's dielectric constants from perturbation theory in r²SCAN, at Γ in one to three of its cells.", "known_error": "In our tests, mostly on vacancies, H and main-group guests in oxides and nitrides, a site's thermodynamic level in HSE06 moved by 0.05 eV in VASP at the same structures (root mean square), by 0.2 in a cell four times as large, and by 0.2 with 60% more starts, which moved a mean of six sites by 0.1. Most hardly moved, and a few by 1 eV or more. Those starts moved HSE06's vertical levels by 0.4 eV, and formation energies in both HSE06 and r²SCAN by 0.2, apart from two sites in Si₃N₄. Where we compared them, HSE06's gaps of such cells lay from about 1.5 eV under measured ones (SiO₂ and AlN) to about 1 over (Nb₂O₅), so whether a level near an edge is in a real film's gap isn't settled.", "check_against_measurements": "In HSE06, eleven vertical levels in amorphous oxides were 0.9 eV from measured absorption, photoemission and detrapping energies (root mean square), which misses our bar of 0.6, though an absorption also has the attraction that these leave out. The error in a change was 1.2 eV, against 2.1 for predicting none. HSE06's thermodynamic levels in two silicate glasses failed against redox potentials in melts: under 80% of pairs were in order, and changes were worse than predicting none. A melt compensates each charge and these cells don't, and the errors follow the defect's charge, by about 1 eV for each unit.", "definitions": "A level is the Fermi level at which two relaxed charges are equal in energy, whatever barrier lies between them. A vertical level keeps the atoms of its first charge, and has no attraction between electron and hole. Each method's edges are its own highest filled and lowest empty levels of the same cell with nothing added. They can be tail states, and they and the film's own traps can lie on the miscoordinated atoms that a fast quench leaves. U is the level at which a charge gains an electron less that at which it loses one. It is given only at sites where every carrier is on or beside the defect, so its mean needn't be the difference of the mean levels. A carrier counts as spread if under about half of it lies in a sphere of 15 atoms' volume. So small a cell can't hold a shallow, hydrogen-like state. A state with no unpaired electron is spin-restricted. Each method has its own state of each charge, which is the lowest that it found, except that one with a spread carrier has to be 0.7 eV lower to count, and one with a carrier trapped elsewhere 0.5 eV. Charges that weren't tried can be lower, as the film itself can trap further carriers. A bond is any contact within 0.45 Å of the covalent radii's sum that no third atom bridges at over 80°. Formation energies have the Fermi level at the method's own valence edge, and exchange atoms with solid Br₂. They leave out what the glass itself gained, where undoing the defect shows a gain. An atom's spin or share is that in its Voronoi cell.", "charges_tried": ["+1", "0", "−1"], "site": "3 of 6", "place_angstrom": [8.59, 2.63, 1.52], "the_host_cells_atoms_by_number_of_bonds_in_r2scan": {"O": {"2": 2, "3": 44, "4": 26}, "Zr": {"5": 1, "6": 14, "7": 17, "8": 4}}, "structure_before_relaxing_made_from_the_r2scan_host": {"lattice_angstrom": [[10.934, -0.122, 0.162], [-0.114, 11.28, 0.072], [0.161, 0.07, 10.862]], "positions_angstrom": {"O1": [3.13, 9.31, 3.2], "O2": [2.6, 5.38, 9.8], "O3": [5.47, 4.79, 5.38], "O4": [10.8, 6.61, 10.31], "O5": [4.55, 7.03, 3.26], "O6": [2.62, 10.76, 8.12], "O7": [4.6, 0.75, 9.43], "O8": [3.43, 4.46, 2.07], "O9": [6.38, 7.21, 7.99], "O10": [10.29, 1.44, 11.53], "O11": [7.09, 6.42, 3.68], "O12": [6.81, 1.28, 4.74], "O13": [9.45, -0.11, 6.65], "O14": [0.7, 9.49, 3.93], "O15": [7.52, 9.7, 7.96], "O16": [8.4, 7.69, 9.93], "O17": [2.09, 2.19, 8.44], "O18": [2.09, 0.56, 2.9], "O19": [9.95, 2.79, 7.47], "O20": [8.09, 10.7, 4.19], "O21": [4.83, 9.09, 8.9], "O22": [7.8, 10.85, 10.19], "O23": [1.36, 7.56, 6.01], "O24": [4.35, 2.72, 0.36], "O25": [3.5, 4.63, 7.32], "O26": [9.49, 7.07, 3.08], "O27": [10.01, 9.75, 10.71], "O28": [7.24, 2.45, 10.12], "O29": [2.85, 8.97, 0.73], "O30": [9.56, 6.37, 6.43], "O31": [8.59, 5.69, 1.14], "O32": [11.3, 3.45, 9.98], "O33": [6.01, 9.33, 2.89], "O34": [0.92, 5.54, 1.14], "O35": [10.4, 11.09, 2.65], "O36": [4.42, 11.37, 4.52], "O37": [10.81, 5.21, 4.39], "O38": [1.76, 3.09, 3.58], "O39": [4.76, 0.81, 1.92], "O40": [8.69, 3.93, 5.16], "O41": [4.44, 7.04, 6.27], "O42": [0.84, 10.7, 6.16], "O43": [-0.87, 3.77, 2.12], "O44": [10.79, 1.36, 4.8], "O45": [3.03, 5.32, 4.55], "O46": [4.48, 3.01, 3.83], "O47": [6.97, 3.86, 3.37], "O48": [7.43, 1.69, 7.17], "O49": [7.08, 4.29, 7.31], "O50": [3.61, 6.7, 0.73], "O51": [1.58, 7.08, 3.39], "O52": [0.49, 8.33, 1.2], "O53": [8.52, -2.15, 1.88], "O54": [2.6, 1.38, 5.91], "O55": [9.32, 8.7, 5.12], "O56": [7.27, 0.68, 1.59], "O57": [3.28, 9.25, 5.98], "O58": [-0.09, 0.63, 8.6], "O59": [2.0, -0.06, 10.96], "O60": [5.85, 5.12, 1.22], "O61": [8.75, 4.98, 9.45], "O62": [4.89, 2.57, 6.55], "O63": [2.16, 8.43, 9.18], "O64": [5.61, 5.13, 9.49], "O65": [1.75, 2.48, 11.95], "O66": [5.15, 10.12, 0.27], "O67": [11.18, 5.35, 8.0], "O68": [6.61, 9.12, 5.47], "O69": [5.36, 10.92, 7.0], "O70": [6.27, 7.72, 11.27], "O71": [10.48, 8.63, 8.12], "O72": [1.26, 3.57, 6.27], "Zr73": [6.75, 3.14, 5.47], "Zr74": [9.7, 6.71, 8.46], "Zr75": [10.09, 10.6, 4.74], "Zr76": [8.11, 3.04, 8.47], "Zr77": [9.52, 7.8, 0.93], "Zr78": [0.22, 1.96, 2.57], "Zr79": [1.01, 1.56, 10.16], "Zr80": [1.61, 5.07, 3.0], "Zr81": [6.15, 0.06, 3.25], "Zr82": [8.96, -0.27, 1.03], "Zr83": [0.53, 1.47, 6.7], "Zr84": [10.26, 4.59, 0.39], "Zr85": [1.49, 9.95, 1.99], "Zr86": [1.77, 4.26, 8.33], "Zr87": [3.31, 3.48, 5.48], "Zr88": [4.24, 4.82, 10.97], "Zr89": [5.41, 5.53, 7.36], "Zr90": [6.99, 5.89, -0.26], "Zr91": [7.69, 8.39, 3.82], "Zr92": [8.64, 5.02, 3.35], "Zr93": [4.13, 0.97, 7.46], "Zr94": [3.44, 10.21, 9.93], "Zr95": [5.26, 5.06, 3.3], "Zr96": [5.36, 8.72, 6.94], "Zr97": [4.59, 8.38, 1.72], "Zr98": [3.38, 2.28, 2.22], "Zr99": [1.96, 7.23, 10.82], "Zr100": [10.34, 4.45, 6.24], "Zr101": [7.32, 11.15, 6.26], "Zr102": [2.62, 10.86, 4.73], "Zr103": [10.79, 7.36, 4.73], "Zr104": [9.37, 10.25, 8.75], "Zr105": [3.12, 7.51, 4.69], "Zr106": [1.57, 9.12, 7.35], "Zr107": [6.62, 9.15, 9.83], "Zr108": [5.93, 1.19, 10.98], "Br109": [8.59, 2.63, 1.52]}}, "gap_in_hse06_ev": 5.15, "gap_in_r2scan_ev": 3.99, "levels": [{"charges": "+1/0", "above_valence_edge_in_hse06_ev": 2.5, "below_conduction_edge_in_hse06_ev": 2.65, "above_valence_edge_in_r2scan_ev": 1.67}, {"charges": "0/−1", "above_valence_edge_in_hse06_ev": 1.5, "below_conduction_edge_in_hse06_ev": 3.65, "above_valence_edge_in_r2scan_ev": 0.69}, {"charges": "+1/−1", "above_valence_edge_in_hse06_ev": 2.0, "below_conduction_edge_in_hse06_ev": 3.15, "above_valence_edge_in_r2scan_ev": 1.18}], "vertical_levels": [{"from_charge": "0", "to_charge": "+1", "above_valence_edge_in_hse06_ev": -0.21, "below_conduction_edge_in_hse06_ev": 5.36, "notes_on_hse06": ["Here it lies within the valence band."]}, {"from_charge": "0", "to_charge": "−1", "above_valence_edge_in_hse06_ev": 3.12, "below_conduction_edge_in_hse06_ev": 2.03}], "u_by_charge_in_hse06_ev": {"0": -1.0}, "states_in_hse06": [{"charge": "+1", "unpaired_electrons": 0, "carriers": "on or beside the defect", "lowest_of_the_charges_tried_at_fermi_levels": "below 2.00 eV", "formation_energy_in_r2scan_ev": 0.0, "correction_included_in_hse06_ev": 0.28, "bonds_of_the_added_Br": "O at 1.86, O at 2.16 Å", "new_bonds_between_anions": ["O47–Br109 at 1.86 Å", "O56–Br109 at 2.16 Å"], "other_minima": [{"uncorrected_energy_over_this_in_hse06_ev": 0.22, "unpaired_electrons": 0}], "unpaired_electrons_tried_in_either_method": [0, 2], "starts": {"HSE06": 2, "r²SCAN": 23}, "largest_force_ev_per_angstrom": 0.009, "relaxed_positions_of_atoms_that_moved_over_0.15_angstrom": {"O22": [7.89, 10.7, 10.14], "O28": [7.19, 2.3, 10.04], "O43": [-0.74, 3.84, 2.17], "O56": [7.22, 0.47, 1.41], "Zr92": [8.77, 5.18, 3.41], "Br109": [7.28, 2.46, 2.25]}}, {"charge": "0", "unpaired_electrons": 1, "carriers": "on or beside the defect", "formation_energy_in_r2scan_ev": 1.67, "bonds_of_the_added_Br": "Zr at 2.93, Zr at 2.94 Å", "atoms_with_most_spin": [{"atom": "O28", "spin": 0.57, "from_the_added_atom_angstrom": 2.4, "bonds": "Zr at 2.02, Zr at 2.10 Å"}, {"atom": "Br109", "spin": 0.35}], "unpaired_electrons_tried_in_either_method": [1], "starts": {"HSE06": 1, "r²SCAN": 15}, "largest_force_ev_per_angstrom": 0.043, "relaxed_positions_of_atoms_that_moved_over_0.15_angstrom": {"O7": [4.45, 0.73, 9.46], "O28": [6.94, 1.98, 9.55], "O48": [7.51, 1.8, 7.0], "O56": [7.19, 0.52, 1.55], "O61": [8.67, 5.13, 9.2], "Zr108": [5.78, 1.02, 11.01], "Br109": [7.78, 3.14, 0.42]}}, {"charge": "−1", "unpaired_electrons": 0, "lowest_of_the_charges_tried_at_fermi_levels": "above 2.00 eV", "formation_energy_in_r2scan_ev": 2.36, "correction_included_in_hse06_ev": -0.14, "bonds_of_the_added_Br": "Zr at 2.79, Zr at 2.84, Zr at 2.97, Zr at 3.11 Å", "unpaired_electrons_tried_in_either_method": [0], "starts": {"HSE06": 1, "r²SCAN": 12}, "largest_force_ev_per_angstrom": 0.016, "relaxed_positions_of_atoms_that_moved_over_0.15_angstrom": {"O7": [4.26, 0.76, 9.57], "O10": [10.39, 1.35, 11.62], "O28": [6.58, 1.92, 9.24], "O31": [8.69, 5.83, 1.11], "O43": [-0.64, 3.83, 2.22], "O48": [7.58, 1.82, 6.85], "O56": [7.22, 0.53, 1.51], "O61": [8.63, 5.15, 9.17], "Zr76": [7.96, 3.05, 8.41], "Zr108": [5.85, 1.09, 10.89], "Br109": [7.95, 3.14, 0.38]}}]}